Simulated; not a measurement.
{"formula": "Gd2RuO6", "space_group": "C2/c", "property": "band gap and magnetic moments under pressure", "method": {"name": "r²SCAN, from cells of slightly less and more volume with the shape and atoms relaxed, at 0 K", "program": "dft", "known_error": "In our tests of r²SCAN on nine mostly stiff crystals without moments, the gap's dE/d ln V was on average 1.0 eV from the measured one and its dE/dP 7 meV per GPa, though a soft crystal's error per GPa can be many times that, and those tests say nothing of a magnet's slopes."}, "notes": ["The remaining notes are on the crystal's structure and ground state.", "r²SCAN can choose the wrong magnetic order, or give one to a crystal that really has none."], "caution": "Some of these results are doubtful; see the notes after them.", "structure": {"cell": {"a": 16.333, "b": 11.218, "c": 5.443, "beta": 108.43}, "sites": [["Gd", "4e", 0, 0.1074, 0.25], ["Gd", "4e", 0, 0.6333, 0.25], ["Gd", "8f", 0.176, 0.1099, 0.8749], ["Ru", "8f", 0.1506, 0.3523, 0.45], ["O", "8f", 0.0738, 0.2362, 0.5872], ["O", "8f", 0.0782, 0.4646, 0.4865], ["O", "8f", 0.0929, 0.0184, 0.0716], ["O", "8f", 0.1066, 0.2797, 0.1425], ["O", "8f", 0.2298, 0.2964, 0.7378], ["O", "8f", 0.2313, 0.4476, 0.3702]], "relaxed_in": "r²SCAN", "starting_structure": "a guess, made by putting other elements into another crystal's structure, and relaxing or resizing it with learned potentials"}, "values": {"gap_slope_with_pressure_meV_per_GPa": -3.6, "gap_slope_with_log_volume_eV": 0.44, "least_direct_gap_slope_with_log_volume_eV": 0.51, "log_moment_slope_with_log_volume": 0.04, "hydrostatic_bulk_modulus_GPa": 125}, "ground_state": {"method": "r²SCAN", "program": "dft", "energy_above_hull_meV_per_atom": 15, "band_gap_eV": 0.98, "magnetic_order": "antiferromagnetic", "kind_of_order_is_decided_in_this_method": false}, "notes_on_the_results": {"notes": ["With 2% less and more volume (steps of 0.02 in ln V), and the shape and atoms relaxed, in the same magnetic order, the pressure changes by +2.62 and −2.38 GPa, which is a bulk modulus of 125 GPa. Each 1% of volume changes a by 0.31%, b by 0.36% and c by 0.37%, and the angles too.", "The r²SCAN gap changes by −10 meV when squeezed and by +7 meV when stretched, so dE/d ln V is 0.44 eV and dE/dP is −3.6 meV per GPa.", "The least direct gap changes by −12 meV when squeezed and by +8 meV when stretched, so its dE/d ln V is 0.51 eV and its dE/dP is −4.1 meV per GPa.", "The integral of the spin density's size, which is 1.78 μB per atom, changes by −0.07% when squeezed and by +0.07% when stretched, so d ln m/d ln V is 0.04.", "A slope of under 1 eV in the volume is within the method's error, so even its sign is unsure.", "The remaining notes are on the crystal's structure and ground state.", "The magnetic order is undecided, since the lowest states are too close to rank with confidence.", "Without a U, the gap in r²SCAN of a compound with moments on an open d shell can be several times too narrow.", "The ground state leaves out spin–orbit coupling, which is strong on Ru, and can change or remove the moments, and with them the order and any gap."]}, "run_times": {"this_property": ["r²SCAN relaxation in a fixed cell, 9 runs (72 atoms, 48 k-points, spin-polarised): from 3.4 min (3 steps) to 9.9 min (6 steps) on 16 vCPUs (AMD EPYC), summing to 60 min.", "r²SCAN single point with band energies, 3 runs (72 atoms, 48 k-points, spin-polarised): from 4.2 min to 5.5 min (both of those: bands at 71 k-points) on 16 vCPUs (AMD EPYC), summing to 15 min.", "Together these used 20 vCPU-hours."]}}